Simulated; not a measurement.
{"formula": "Cu2In", "space_group": "P6_3/mmc", "property": "vacancy", "of": {"defect": "In vacancy", "charge": 0}, "method": {"name": "r²SCAN supercell, relaxed in a fixed cell", "program": "dft", "known_error": "In 25 pure metals the vacancy's energy was 0.3 eV from the measured one on average and up to 1.1 eV off; no alloy or metallic compound was checked, and of magnetic compounds only two oxides, whose O vacancies were 0.3 and 0.9 eV too high."}, "notes": ["The remaining notes are on the crystal's structure and ground state.", "A real form can lie above another if it is made at high pressure or temperature. DFT can also misrank two forms, as r²SCAN puts rutile above anatase, and hcp Co above bcc."], "caution": "The crystal's structure or ground state is in some doubt; see the notes after the results.", "values": {"formation_energy_with_its_atom_put_in_its_element_eV": null, "element_as": null, "change_of_net_moment_muB": null}, "structure": {"cell": {"a": 4.405, "c": 5.31}, "sites": [["Cu", "2a", 0, 0, 0], ["Cu", "2c", "1/3", "2/3", 0.25], ["In", "2d", "1/3", "2/3", 0.75]], "relaxed_in": "r²SCAN", "starting_structure": "a calculated one from the Materials Project"}, "ground_state": {"method": "r²SCAN", "program": "dft", "energy_above_hull_meV_per_atom": 105, "magnetic_order": "none"}, "notes_on_the_results": {"notes": ["Its energy isn't settled. The crystal itself has a lower form, into which the defect lets it relax. With the atom put back, the supercell of 48 atoms relaxes to 5 meV per atom under the crystal, or 0.24 eV in all. There Cu has moved furthest, by 0.84 Å, and to within 0.1 Å the space group is Fmm2. In a metal, so small a gain may come from the sampling of k-points. In a supercell of 48 atoms that repeats every 9.3 Å, the calculation gave −2.04 eV for the vacancy, against tetragonal In (space group I4/mmm). The vacancy is set against the supercell relaxed without it, which lies 0.24 eV under the undistorted crystal. A lone vacancy's energy in this crystal may be very different, so nothing here counts as a value. A learned potential (PET-OMat) finds the crystal itself ready to distort, as DFT does, so DFT started from the undistorted crystal. Other minima weren't looked for, and one may be lower.", "The remaining notes are on the crystal's structure and ground state.", "Another structure of this formula, one from Alexandria in space group Fd-3m, lies 102 meV per atom below the crystal."]}, "run_times": {"this_property": ["The learned potential PET-OMat, relaxations of a supercell with a vacancy (47 atoms, 1 defect position): 22 s on 16 vCPUs (Intel Xeon).", "r²SCAN relaxation in a fixed cell, 2 runs (3×3×3 k-mesh, 9 steps): 70 s (48 atoms) and 75 s (47 atoms) on 16 vCPUs (AMD EPYC).", "r²SCAN single point, 4 runs: from 52 s (47 atoms, 3×3×3 k-mesh, spin-polarised) to 2.3 min (48 atoms, 192 k-points) on 16 vCPUs (AMD EPYC), summing to 6.1 min.", "r²SCAN single point, 2 runs (6 atoms): 8 s (216 k-points) and 24 s (1,536 k-points) on 4 vCPUs (AMD EPYC).", "Together these used 2.4 vCPU-hours.", "Its runs, timed or not, include those on the perfect crystal, but not any shared ones behind its element's energy."]}}